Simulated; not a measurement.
{"formula": "BaPd3As2", "space_group": "C2/m", "property": "relaxed structure and formation energy", "method": {"name": "r²SCAN", "program": "dft", "known_error": "On compounds other than oxides and halides in our tests, it missed measured formation enthalpies by 0.06 eV per atom and volumes by 1.6% on average. Its competing phases and elements may have used any of our builds. Put on one zero, their energies agreed within 0.13 meV per atom in nine of ten, but about one magnetic run in fifty ended in another state."}, "notes": ["A learned potential took the relaxation's first steps, and DFT finished it. No distortion of lower symmetry was looked for, except any that an order of spins or orbitals brings, so the crystal may be unstable against one.", "The hull is built from a list of measured and predicted phases of these elements, in the same method. Most of those were relaxed by a learned potential and then loosely by DFT, which in a few left the potential's cell as it was.", "In our tests the cohesive energies of 22 transition metals missed by 0.4 eV per atom on average, and a compound carries its elements' errors in proportion.", "The states at the Fermi level are averaged over about 0.1 eV.", "A label such as Pd1 counts that element's sites, in the structure's order.", "The formation energy is relative to bcc Ba, fcc Pd (ferromagnetic in r²SCAN, unlike the real metal; the moments lower that metal by about 10 meV per Pd atom) and black As (not its usual form).", "Our list of phases has no other structure of this formula, so none was compared."], "structure": {"cell": {"a": 16.014, "b": 4.192, "c": 7.903, "beta": 113.36}, "sites": [["Ba", "4i", 0.1536, 0, 0.0683], ["Pd", "4i", 0.0469, 0, 0.3728], ["Pd", "4i", 0.315, 0, 0.5587], ["Pd", "4i", 0.4102, 0, 0.3328], ["As", "4i", 0.1838, 0, 0.6621], ["As", "4i", 0.4781, 0, 0.813]], "relaxed_in": "r²SCAN", "before_relaxation": {"source": "a calculated one from the Alexandria database", "space_group": "C2/m", "cell": {"a": 16.192, "b": 4.233, "c": 7.949, "beta": 113.72}, "sites": [["Ba", "4i", 0.1535, 0, 0.0684], ["Pd", "4i", 0.0458, 0, 0.3718], ["Pd", "4i", 0.3149, 0, 0.5599], ["Pd", "4i", 0.4099, 0, 0.333], ["As", "4i", 0.1836, 0, 0.6621], ["As", "4i", 0.4783, 0, 0.8134]]}}, "values": {"formation_energy_eV_per_atom": -0.734, "energy_above_hull_meV_per_atom": 40, "cohesive_energy_eV_per_atom": 4.08, "band_gap_eV": 0.0, "states_at_fermi_level_per_eV_per_atom": 0.5, "unenhanced_sommerfeld_coefficient_mJ_per_K2_per_mol_of_atoms": 1.18, "density_g_per_cm3": 8.27, "volume_Å3_per_atom": 20.29, "magnetic_order": "none", "dimensions_of_bonding": 3, "is_polar": false, "nearest_neighbours_Å": {"Pd–As": 2.46, "Ba–As": 3.36}, "neighbours": {"Ba": "7 As (4 at 3.36, 1 at 3.43 and 2 at 3.44 Å) and 3 Pd (1 at 3.46 and 2 at 3.49 Å)", "Pd1": "3 As (1 at 2.46 and 2 at 2.50 Å) and 7 Pd at 2.94 to 3.00 Å", "Pd2": "4 As (1 at 2.54, 1 at 2.59 and 2 at 2.73 Å) and 5 Pd (1 at 2.77, 2 at 2.84 and 2 at 2.94 Å) [PdAs₄ tetrahedron, angles 100 to 117°]", "Pd3": "3 As (1 at 2.48 and 2 at 2.59 Å) and 6 Pd at 2.77 to 3.04 Å", "As1": "6 Pd at 2.46 to 2.73 Å and 3 Ba (2 at 3.36 and 1 at 3.43 Å)", "As2": "4 Pd (1 at 2.48, 2 at 2.50 and 1 at 2.59 Å), 1 As at 2.75 Å and 4 Ba (2 at 3.36 and 2 at 3.44 Å)"}, "lowest_mixture_of_other_formulas": [{"formula": "BaPd5As3", "space_group": "Cmcm", "share_of_atoms": 0.656, "formation_energy_eV_per_atom": -0.675, "structure_is_from": "Alexandria"}, {"formula": "Ba4Pd5As5", "space_group": "Cmcm", "share_of_atoms": 0.292, "formation_energy_eV_per_atom": -0.997, "structure_is_by_analogy": true}, {"formula": "BaPd3As", "space_group": "I4_1md", "share_of_atoms": 0.052, "formation_energy_eV_per_atom": -0.769, "structure_is_by_analogy": true}], "energy_above_that_mixture_meV_per_atom": 40}, "notes_on_the_results": {"notes": ["Through its 7 As, Ba shares faces with 3 Ba, edges with 4 Ba and 8 Pd, and corners with 18 Pd. Through its 3 As, Pd1 shares edges with 2 Ba and 2 Pd, and corners with 7 Ba and 7 Pd (Pd–As–Pd 73 to 114°). Through its 4 As, Pd2 shares edges with 3 Ba and 5 Pd, and corners with 7 Ba and 8 Pd (Pd–As–Pd 100 to 141°). Through its 3 As, Pd3 shares edges with 3 Ba and 1 Pd, and corners with 4 Ba and 11 Pd (Pd–As–Pd 73 to 141°).", "The relaxed crystal is itself among the listed phases, one from Alexandria.", "No lower state came from starting with parallel spins."]}, "run_times": {"relaxation_and_ground_state": ["The learned potential PET-MAD, first guess at the structure, which DFT may not use (12 atoms): 25 s on 4 vCPUs (AMD EPYC).", "r²SCAN single point, 2 runs (12 atoms): 21 s (48 k-points, spin-polarised) and 21 s (144 k-points, light settings) on 4 vCPUs (AMD EPYC).", "r²SCAN single point, 3 runs (12 atoms): from 10 s (144 k-points, spin-polarised, light settings) to 16 s (384 k-points) on 16 vCPUs (AMD EPYC), summing to 39 s.", "r²SCAN relaxation (12 atoms, 160 k-points, 6 steps): 22 s on 16 vCPUs (AMD EPYC).", "r²SCAN single point with band energies (12 atoms, 200 k-points, bands at 282 k-points): 17 s on 16 vCPUs (AMD EPYC).", "Together these used 25 vCPU-minutes."]}}